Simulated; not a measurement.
{"formula": "Mn2FeGaO6", "space_group": "P1", "property": "lattice thermal conductivity", "of": {"temperature_K": 600}, "method": {"name": "the phonons' Boltzmann equation with three-phonon, four-phonon and isotope scattering but none by spins, and wave-like tunnelling between branches, on forces from r²SCAN+U", "program": "The DFT code, phono3py 4.13 and FourPhonon 1.3, with our own scripts for the force constants", "known_error": "In our test of r²SCAN near 300 K on 7 crystals with such strongly damped phonons, it was typically a factor of 1.4 from the measured value, and mostly too low. None of those was a metal or a magnet, or held hydrogen."}, "notes": ["The crystal is taken as perfectly ordered, and any mixing of its elements on one kind of site, as in a solid solution, would usually lower the conductivity, and greatly if their masses differ widely.", "The conductivity is a mean over directions, for the perfect lattice as it is at 0 K, whether or not that survives to this temperature.", "The force constants were fitted to the forces in 296 randomly displaced supercells, with Born charges found by perturbation theory with PBEsol+U, on the crystal as relaxed in that, with a U of 3.5 eV on Fe and 3.9 eV on Mn.", "The forces are those of the ferrimagnetic state that was calculated, at 0 K. Heat that the spins carry is left out, and so is their scattering of phonons. That scattering would lower the lattice's part, above all where the spins are disordered. In our test at 300 K, MnF₂, MnO and MnTe, and NiO and Fe₂O₃ with a U, came out at 0.7 to 1.4 times their measured conductivities, but Cr₂O₃ at 3.4 times.", "The strongest bonds set the cubic forces' share, which says little of a loosely held atom.", "The carriers' medians are weighted by the heat that each mode carries, and that of the free path needn't be the product of the other two. These medians follow whichever modes still carry the heat, so more scattering can raise them.", "Branches are counted from the lowest at each wavevector.", "The phonons' mesh has 1,089 wavevectors, and a listed mode's share of the heat is that of all its equivalent wavevectors together. The modes nearest Γ also stand for the longer waves that the mesh misses, so their shares, and those of the lowest frequencies, depend on the mesh.", "Tunnelling between branches is in the conductivity, and is left out of the shares of the heat and of the medians.", "An element's sites are numbered in the order in which the structure lists them.", "The heat capacity and the diffusivity too are the vibrations' alone.", "Wavevectors q are in the reciprocal axes of the conventional cell.", "The remaining notes are on the crystal's structure and ground state.", "In our tests on oxides, the gap in r²SCAN with a U missed measured ones by 0.5 eV on average, and was about as often too wide as too narrow.", "r²SCAN+U can choose the wrong magnetic order, or give one to a crystal that really has none."], "caution": "Some of these results are doubtful; see the notes after them.", "structure": {"cell": {"a": 5.02, "b": 5.072, "c": 5.347, "alpha": 64.99, "beta": 62.2, "gamma": 60.46}, "sites": [["Mn", "1a", 0, 0, 0], ["Mn", "1a", 0.4987, 0.4999, 0.4978], ["Fe", "1a", 0.7085, 0.7131, 0.8799], ["Ga", "1a", 0.1969, 0.2099, 0.3847], ["O", "1a", 0.1105, 0.4174, 0.685], ["O", "1a", 0.2822, 0.9218, 0.191], ["O", "1a", 0.3997, 0.7957, 0.7041], ["O", "1a", 0.592, 0.2897, 0.208], ["O", "1a", 0.807, 0.0916, 0.7152], ["O", "1a", 0.8877, 0.5823, 0.2224]], "relaxed_in": "r²SCAN+U (U = 1.7 eV on Mn and 2.5 eV on Fe)", "starting_structure": "a calculated one from the Alexandria database"}, "values": {"conductivity_W_per_m_K": 3.9, "conductivity_by_axis_W_per_m_K": {"a": 3.8, "b": 3.8, "c": 4.2}, "principal_conductivities_W_per_m_K": [3.5, 3.8, 4.4], "isotopically_pure_conductivity_W_per_m_K": 3.9, "conductivity_in_100_nm_grains_W_per_m_K": 3.3, "conductivity_by_axis_within_one_100_nm_grain_W_per_m_K": {"a": 3.3, "b": 3.2, "c": 3.5}, "frequency_below_which_heat_is_carried_in_100_nm_grains_cm-1": {"50%": 100, "90%": 280}, "percent_of_heat_by_the_lowest_three_branches_in_100_nm_grains": 73, "lattice_thermal_diffusivity_mm2_per_s": 1.0, "isochoric_heat_capacity_MJ_per_m3_K": 3.8, "heat_carriers": {"median_free_path_nm": 12, "median_speed_km_per_s": 3.7, "median_lifetime_ps": 2.7, "percent_of_heat_capacity_that_carries_half_the_heat": 0.7}, "frequency_below_which_heat_is_carried_cm-1": {"50%": 88, "90%": 252}, "percent_of_heat_by_frequency_cm-1": {"0 to 50": 17, "50 to 100": 42, "100 to 150": 19, "150 to 200": 5, "200 to 250": 6, "250 to 300": 3, "300 to 350": 2, "over 350": 5}, "percent_of_heat_by_branch": {"1": 17, "2": 35, "3": 26, "4": 2, "5": 1, "6": 2, "7 to 30": 17}, "modes_that_carry_the_most_heat": [{"branch": 3, "at": "q = (0, 0, 1/9)", "equivalent_wavevectors": 2, "frequency_cm-1": 60, "speed_km_per_s": 7.3, "lifetime_ps": 17, "percent_of_heat": 4.2}, {"branch": 3, "at": "q = (0, 1/11, 0)", "equivalent_wavevectors": 2, "frequency_cm-1": 51, "speed_km_per_s": 7.2, "lifetime_ps": 13, "percent_of_heat": 2.8}, {"branch": 3, "at": "q = (1/11, 1/11, 1/9)", "equivalent_wavevectors": 2, "frequency_cm-1": 62, "speed_km_per_s": 7.7, "lifetime_ps": 8.4, "percent_of_heat": 2.3}, {"branch": 2, "at": "q = (1/11, 0, 1/9)", "equivalent_wavevectors": 2, "frequency_cm-1": 36, "speed_km_per_s": 4.0, "lifetime_ps": 32, "percent_of_heat": 2.1}, {"branch": 3, "at": "q = (1/11, 0, 0)", "equivalent_wavevectors": 2, "frequency_cm-1": 57, "speed_km_per_s": 7.6, "lifetime_ps": 7.5, "percent_of_heat": 1.9}, {"branch": 2, "at": "q = (1/11, 1/11, 0)", "equivalent_wavevectors": 2, "frequency_cm-1": 34, "speed_km_per_s": 4.0, "lifetime_ps": 23, "percent_of_heat": 1.5}, {"branch": 1, "at": "q = (1/11, 1/11, 0)", "equivalent_wavevectors": 2, "frequency_cm-1": 31, "speed_km_per_s": 4.1, "lifetime_ps": 20, "percent_of_heat": 1.4}, {"branch": 3, "at": "q = (1/11, 1/11, 0)", "equivalent_wavevectors": 2, "frequency_cm-1": 57, "speed_km_per_s": 7.0, "lifetime_ps": 6.5, "percent_of_heat": 1.3}], "heat_capacity_weighted_anharmonic_linewidth_percent_of_frequency": 4.7, "cubic_forces_at_classical_thermal_displacements_percent_of_harmonic": 22, "four_phonon_percent_of_heat_carrying_phonons_scattering": 13, "tunnelling_percent_of_conductivity": 21}, "ground_state": {"method": "r²SCAN+U", "program": "dft", "energy_above_hull_meV_per_atom": 43, "magnetic_order": "ferrimagnetic"}, "notes_on_the_results": {"notes": ["The direction of the lowest principal value lies 21° from the normal to a and c.", "The conductivity would be 13% higher without four-phonon scattering, and unchanged in the relaxation-time approximation.", "Our own correction for the longest sound waves, which phono3py's mesh samples poorly, gives 11% of the conductivity.", "The grains' walls are taken to scatter every phonon. The conductivity in grains includes 0.83 W/(m K) of tunnelling, which was calculated again with the walls' scattering added to the modes' widths. The values by axis within one grain include tunnelling.", "Tunnelling isn't calculated again for the mean values without four-phonon scattering and with one isotope of each element, but is held at 0.83 W/(m K).", "By the fitted force constants, the lowest optical mode at Γ is 162 cm⁻¹, with 46% of its kinetic energy on Ga, 25% on Mn (17% on Mn2), 18% on Fe and 11% on O; and the lowest mode of the waves that double the cell, at q = (1/2, 0, 0), is 108 cm⁻¹, with 40% of its kinetic energy on Ga, 23% on Fe, 22% on Mn (15% on Mn1) and 14% on O. A mode can be low because its atoms are heavy, so these shares needn't show which atom is held most loosely.", "At 600 K its phonons are strongly damped. Heat then also shifts their frequencies, which is left out, and can change the value by a third or more.", "A separate calculation of its harmonic spectrum, by frozen waves, found no imaginary mode at its own wavevectors."]}, "run_times": {"this_property": ["Drawing of randomly displaced supercells: 4 s on 4 vCPUs (Intel Xeon).", "r²SCAN+U single point, 300 runs (spin-polarised): from 16 s (30 atoms, 60 k-points) to 4.4 min (50 atoms, 50 k-points) on 16 vCPUs, summing to 4.1 h.", "PBEsol+U single point, 4 runs (10 atoms, spin-polarised): from 8 s (48 k-points, light settings) to 24 s (100 k-points) on 4 vCPUs (Intel Xeon), summing to 54 s.", "PBEsol+U single point, 2 runs (10 atoms, spin-polarised): 16 s (384 k-points) and 24 s (448 k-points) on 16 vCPUs.", "PBEsol+U search for the lowest filling of the orbitals, 2 runs (10 atoms, 3×3×3 k-mesh, spin-polarised, light settings): 9 to 11 s each on 4 vCPUs (Intel Xeon).", "PBEsol+U relaxation (10 atoms, 180 k-points, spin-polarised, 6 steps): 12 s on 16 vCPUs (AMD EPYC).", "PBEsol+U single point with band energies, 3 runs (10 atoms, 448 k-points, spin-polarised): from 11 s (bands at 46 k-points) to 21 s (bands at 656 k-points) on 16 vCPUs, summing to 52 s.", "PBEsol+U DFPT permittivity and Born charges with their ground state (10 atoms, 448 k-points, further k-points of its own for the field's response, spin-polarised): 71 s on 16 vCPUs (AMD EPYC).", "phono3py and FourPhonon, phonon Boltzmann transport with three-phonon scattering and randomly sampled four-phonon processes, after a fit of force constants to given forces (10 atoms, 1,089 three-phonon q-points): 17 min on 16 vCPUs (Intel Xeon).", "Together these used 72 vCPU-hours."]}}